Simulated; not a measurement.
{"formula": "ZrRh3Ga2", "space_group": "P-3m1", "property": "plasma frequency and Fermi velocity", "method": {"name": "r²SCAN", "program": "The DFT code and BoltzTraP2 26.3.1", "known_error": "In our tests on 28 metals, its plasma frequencies missed the measured ones by 13% in the median and were mostly too high, most of all in the magnets Fe and FeSn, at 1.7 and 2.6 times the measured."}, "notes": ["BoltzTraP2 interpolated the bands from 846 irreducible k-points. The sums over the Fermi surface are at 300 K, without spin–orbit coupling. The plasma frequency is Drude's, unscreened. All electrons are taken to have one mean free path λ, which isn't calculated. Correlations that make electrons heavier are left out."], "values": {"plasma_frequency_eV": 3.28, "rms_fermi_velocity_1e5_m_per_s": 3.27, "resistivity_times_mean_free_path_1e-16_ohm_m2": 17.1, "lowest_plasma_frequency_eV": 2.57, "highest_plasma_frequency_eV": 3.57, "resistivity_times_mean_free_path_along_best_axis_1e-16_ohm_m2": 14.3, "resistivity_times_mean_free_path_along_worst_axis_1e-16_ohm_m2": 27.8}, "structure": {"cell": {"a": 4.375, "c": 10.782}, "sites": [["Zr", "2d", "1/3", "2/3", 0.1736], ["Rh", "2c", 0, 0, 0.268], ["Rh", "2d", "1/3", "2/3", 0.425], ["Rh", "2d", "1/3", "2/3", 0.9188], ["Ga", "1a", 0, 0, 0], ["Ga", "1b", 0, 0, 0.5], ["Ga", "2d", "1/3", "2/3", 0.6658]], "relaxed_in": "r²SCAN", "starting_structure": "a calculated one from the Alexandria database"}, "ground_state": {"method": "r²SCAN", "program": "dft", "energy_above_hull_meV_per_atom": 31, "magnetic_order": "none"}, "notes_on_the_results": {"notes": ["The plasma frequency is 3.57 eV in the ab plane and 2.57 along c, with a root mean square of 3.28. On their own k-mesh, these sums have 0.57 states per eV and atom at the Fermi level.", "The resistivity times λ is 14.3 × 10⁻¹⁶ Ω m² in the ab plane and 27.8 along c, with a harmonic mean of 17.1."]}, "run_times": {"this_property": ["r²SCAN single point with band energies (12 atoms, 243 k-points, bands at 60 k-points): 19 s on 4 vCPUs (AMD EPYC).", "r²SCAN single point with band energies, 6 runs (12 atoms, 243 k-points): from 9 s (bands at 119 k-points) to 27 s (bands at 846 k-points) on 16 vCPUs (AMD EPYC), summing to 1.8 min.", "BoltzTraP2, band interpolation and Boltzmann transport, 4 runs (12 atoms): from 5 s (5 bands, 60 irreducible k-points) to 10 s (7 bands, 846 irreducible k-points) on 4 vCPUs (AMD EPYC), summing to 27 s.", "Together these used 31 vCPU-minutes."]}}